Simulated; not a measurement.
{"formula": "CsCa(N3)3·H2O", "space_group": "P-1", "property": "self-trapping of a carrier as a small polaron", "of": {"carrier": "electron"}, "method": {"name": "r²SCAN supercell at one k-point, searched from several distortions in PBEsol, with the carrier's self-interaction avoided by taking its energy from an orbital of the distorted, neutral cell and its forces from a run with a twentieth of it, and corrected for the cell's size", "program": "VASP 6.6.1, with our DFT code for the permittivities, and pydefect 0.10.1 for the correction", "known_error": "In 34 cases in oxides and halides, of which only three were free holes, it agreed with measurement on whether a carrier traps itself."}, "notes": ["The remaining notes are on the crystal's structure and ground state.", "r²SCAN makes azides too stable beside N₂. So an azide can seem stable though the real one would release energy by giving off N₂.", "The gap in r²SCAN is typically 20 to 30% too narrow, by our tests."], "structure": {"cell": {"a": 6.835, "b": 7.569, "c": 8.793, "alpha": 71.24, "beta": 82.72, "gamma": 80.39}, "sites": [["Cs", "2i", 0.2424, 0.1806, 0.0956], ["Ca", "2i", 0.3097, 0.1871, 0.6], ["O", "2i", 0.1075, 0.4019, 0.7208], ["N", "2i", 0.0408, 0.8172, 0.4472], ["N", "2i", 0.1852, 0.8664, 0.4661], ["N", "2i", 0.2297, 0.6192, 0.893], ["N", "2i", 0.2559, 0.7743, 0.8705], ["N", "2i", 0.2799, 0.9313, 0.8504], ["N", "2i", 0.3077, 0.436, 0.3387], ["N", "2i", 0.3326, 0.9187, 0.4826], ["N", "2i", 0.3905, 0.5704, 0.2908], ["N", "2i", 0.4709, 0.7044, 0.2421], ["H", "2i", 0.026, 0.5419, 0.3113], ["H", "2i", 0.1565, 0.4909, 0.7612]], "relaxed_in": "r²SCAN", "starting_structure": "a measured one from the Crystallography Open Database"}, "values": {"trapping_energy_eV": null}, "ground_state": {"method": "r²SCAN", "program": "our DFT code", "energy_above_hull_meV_per_atom": 206, "magnetic_order": "none"}, "notes_on_the_results": {"notes": ["The supercell has 84 atoms, and its images lie 10.4 Å apart. In that cell, at one mean-value k-point, away from Γ, VASP relaxed two starting distortions with PBEsol, and then with r²SCAN the lowest that stayed localised. In r²SCAN, at that k-point, the undistorted cell's lowest empty orbital is 74% on N and 22% on Ca, counting only what lies within spheres about the atoms, which would miss much of it if it is s-like. The electron's level is the energy of the lowest empty orbital of the distorted, neutral cell.", "Self-trapping energy: not settled, since not every starting structure's relaxation finished, and one that didn't might have led to the lowest state. Another starting structure left the electron on and around one N (one with 1 Ca, 1 Cs and 1 N neighbours), where it gains 1.43 eV over a free one at the conduction-band bottom, so by this method the trapping energy is at least that.", "In that state its level lies 3.68 eV below the conduction-band bottom. These numbers, and the structure below, are only for information and may be wrong.", "33% of its orbital is on one N, with 58% in all on two more N nearby. The first N's bond to N, of 1.17 Å, lengthens by 0.06 Å, its bond to Ca, of 2.49 Å, shortens by 0.16 Å, and its bond to Cs, of 3.70 Å, shortens by 0.39 Å. At another N, the angle between its two bonds closes from 179° to 140°.", "These energies already include pydefect's correction for the cell's small size, mostly for the ions' polarisation beyond it. It lowers the electron's energy by 0.41 eV and deepens its level by 0.81 eV, but those parts depend on the supercell. The correction uses a high-frequency permittivity of 2.2 to 3.3 by axis, and a static permittivity of 4.9 to 8.2 by axis."]}, "run_times": {"this_property": ["Our DFT code, r²SCAN single point (28 atoms, 24 k-points): 19 s on 4 vCPUs (AMD EPYC).", "Our DFT code, r²SCAN DFPT Γ-point phonons, permittivity and Born charges with their ground state (28 atoms, 24 k-points, further k-points of its own for the field's response): 71 s on 16 vCPUs (AMD EPYC).", "pydefect, finite-size charge corrections, 2 runs: 3 to 4 s each on 4 vCPUs (AMD EPYC)."]}}